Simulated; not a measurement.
{"formula": "Ta2RhTe6", "space_group": "C2/m", "property": "relaxed structure and formation energy", "method": {"name": "r²SCAN+rVV10", "program": "dft", "known_error": "On layered crystals in our tests, it missed measured formation enthalpies by 0.08 eV per atom and volumes by 1.9% on average. Its competing phases and elements may have used any of our builds. Put on one zero, their energies agreed within 0.13 meV per atom in nine of ten, but about one magnetic run in fifty ended in another state."}, "notes": ["A learned potential took the relaxation's first steps, and DFT finished it. No distortion of lower symmetry was looked for, except any that an order of spins or orbitals brings, so the crystal may be unstable against one.", "The values with spin–orbit coupling rest on a further run, with no atom moved. All the others leave it out.", "The hull is built from a list of measured and predicted phases of these elements, in the same method. Most of those were relaxed by a learned potential and then loosely by DFT, which in a few left the potential's cell as it was.", "In our tests the cohesive energies of 22 transition metals missed by 0.4 eV per atom on average, and a compound carries its elements' errors in proportion.", "The states at the Fermi level are averaged over about 0.1 eV.", "A label such as Te1 counts that element's sites, in the structure's order.", "The formation energy is relative to fcc Rh, bcc Ta and trigonal Te.", "Our list of phases has no other structure of this formula, so none was compared."], "structure": {"cell": {"a": 15.014, "b": 3.613, "c": 9.091, "beta": 105}, "sites": [["Rh", "2a", 0, 0, 0], ["Ta", "4i", 0.3164, 0, 0.6227], ["Te", "4i", 0.1278, 0, 0.5684], ["Te", "4i", 0.18, 0, 0.1334], ["Te", "4i", 0.4941, 0, 0.2079]], "relaxed_in": "r²SCAN+rVV10", "before_relaxation": {"source": "a calculated one from the Alexandria database", "space_group": "C2/m", "cell": {"a": 15.431, "b": 3.609, "c": 9.188, "beta": 105.29}, "sites": [["Rh", "2a", 0, 0, 0], ["Ta", "4i", 0.3151, 0, 0.6199], ["Te", "4i", 0.1299, 0, 0.5718], ["Te", "4i", 0.177, 0, 0.1342], ["Te", "4i", 0.4991, 0, 0.2118]]}}, "values": {"formation_energy_eV_per_atom": -0.392, "energy_above_hull_meV_per_atom": 66, "cohesive_energy_eV_per_atom": 4.56, "band_gap_eV": 0.0, "states_at_fermi_level_per_eV_per_atom": 0.43, "unenhanced_sommerfeld_coefficient_mJ_per_K2_per_mol_of_atoms": 1.02, "density_g_per_cm3": 8.58, "volume_Å3_per_atom": 26.46, "magnetic_order": "none", "formation_energy_with_spin_orbit_eV_per_atom": -0.393, "band_gap_with_spin_orbit_eV": 0.0, "states_at_fermi_level_with_spin_orbit_per_eV_per_atom": 0.43, "dimensions_of_bonding": 2, "is_polar": false, "nearest_neighbours_Å": {"Rh–Te": 2.63, "Ta–Te": 2.75}, "neighbours": {"Rh": "6 Te (4 at 2.63 and 2 at 2.66 Å) [RhTe₆ octahedron, angles 84 to 96°]", "Ta": "6 Te at 2.75 to 2.86 Å and 4 Ta (2 at 3.15 and 2 at 3.61 Å) [TaTe₆ octahedron, angles 76 to 111°]", "Te1": "3 Ta (1 at 2.75 and 2 at 2.78 Å)", "Te2": "1 Rh at 2.66 Å and 2 Ta at 2.85 Å", "Te3": "2 Rh at 2.63 Å and 1 Ta at 2.86 Å"}, "shortest_distances_of_other_pairs_Å": {"Rh–Rh": 3.61}, "lowest_mixture_of_other_formulas": [{"formula": "TaRhTe4", "space_group": "Pmn2_1", "share_of_atoms": 0.667, "formation_energy_eV_per_atom": -0.473, "structure_is_from": "the Materials Project"}, {"formula": "TaTe2", "space_group": "C2/m", "share_of_atoms": 0.333, "formation_energy_eV_per_atom": -0.428, "structure_is_from": "the Materials Project"}], "energy_above_that_mixture_meV_per_atom": 66}, "notes_on_the_results": {"notes": ["Through its 6 Te, Rh shares edges with 2 Rh and 4 Ta. Through its 6 Te, Ta shares edges with 2 Rh and 4 Ta.", "The strongest bonds, judged by their lengths, form layers, and the shortest contact between those is Te–Te at 3.56 Å.", "No lower state came from starting with parallel or opposed spins."]}, "run_times": {"relaxation_and_ground_state": ["The learned potential PET-MAD, first guess at the structure, which DFT may not use (9 atoms): 15 s on 4 vCPUs (Intel Xeon).", "r²SCAN+rVV10 single point, 5 runs (9 atoms): from 11 s (144 k-points, light settings) to 14 s (160 k-points, light settings) on 4 vCPUs (AMD EPYC), summing to 63 s.", "r²SCAN+rVV10 single point, 8 runs (spin-polarised, light settings): from 8 s (9 atoms, 144 k-points) to 39 s (18 atoms, 72 k-points) on 16 vCPUs (AMD EPYC), summing to 2.0 min.", "r²SCAN+rVV10 relaxation, 2 runs (9 atoms): 19 s (160 k-points, 9 steps) and 23 s (432 k-points, 6 steps) on 16 vCPUs (AMD EPYC).", "r²SCAN+rVV10 single point with band energies (9 atoms, 240 k-points, bands at 282 k-points): 17 s on 16 vCPUs (AMD EPYC).", "r²SCAN+rVV10 single point with density of states (9 atoms, 96 k-points, 768-point k-mesh for the density of states): 17 s on 16 vCPUs (AMD EPYC).", "r²SCAN+rVV10+SOC single point with density of states (9 atoms, 96 k-points, 768-point k-mesh for the density of states): 41 s on 16 vCPUs (AMD EPYC).", "Together these used 69 vCPU-minutes."]}}